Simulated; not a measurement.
{"formula": "Hf3NiRu2GaAl2", "space_group": "Amm2", "property": "orbital make-up of the electronic states", "method": {"name": "r²SCAN, with Löwdin's projections of the states", "program": "our DFT code", "known_error": "In our tests on 61 crystals, our DFT code and VASP agreed within 0.05 eV on a centre and 1 point on a share nine times in ten, but another choice of orbitals often changes a share by 10 to 60% of itself, and typically moves a centre by 0.1 eV, or by 0.3 for an early metal's d and 0.7 for a metal's p."}, "notes": ["Our DFT code projects the states on free atoms' orbitals, made orthogonal by Löwdin's method, and our own script averages over energy, so counts and shares are approximate.", "A shell's centre is the mean energy of the middle 80% of its filled states, over all its element's atoms, and its marks are the means around their 10% and 90% points. Its count includes its share of the bonds, so a formally empty shell has one too.", "Energies are from the Fermi level, and states are counted down to −12 eV, or −17 for Hf 5d, Ga 4s, Ga 4p and Al 3p. A shell may have gaps between its marks, so its centre is a mean and needn't be a level. Weight in a distant band can pull a mark far out, and the centre too.", "Densities of states are of both spins, and are converged to about 5%, except beside narrow peaks and in dips. Those at the Fermi level are averaged over about 0.1 eV, so beside a steep edge they take in its tail.", "The rest of the states lies in shells that aren't named, such as most elements' outer s, or in no orbital, as between the atoms. Most metals' empty p shells aren't projected on, so their neighbours' counts and shares take in part of that weight.", "These states are calculated without spin–orbit coupling, which would split Hf 5d."], "structure": {"cell": {"a": 3.306, "b": 12.383, "c": 7.13}, "sites": [["Hf", "2a", 0, 0, 0], ["Hf", "4d", 0, 0.1975, 0.3947], ["Ni", "2a", 0, 0, 0.597], ["Ru", "4e", 0.5, 0.1689, 0.0933], ["Ga", "2b", 0.5, 0, 0.3421], ["Al", "4e", 0.5, 0.1249, 0.7233]], "relaxed_in": "r²SCAN", "starting_structure": "a calculated one from the Open Quantum Materials Database"}, "values": {"filled_shells": {"Hf 5d": {"electrons_per_atom": 3.0, "centre_eV": -2.53, "lower_mark_eV": -5.3, "upper_mark_eV": -0.5}, "Ni 3d": {"electrons_per_atom": 8.9, "centre_eV": -2.22, "lower_mark_eV": -3.5, "upper_mark_eV": -1.2}, "Ru 4d": {"electrons_per_atom": 7.4, "centre_eV": -2.51, "lower_mark_eV": -4.1, "upper_mark_eV": -1.1}, "Ga 4s": {"electrons_per_atom": 1.1, "centre_eV": -6.98, "lower_mark_eV": -9.2, "upper_mark_eV": -2.6}, "Ga 4p": {"electrons_per_atom": 2.4, "centre_eV": -3.15, "lower_mark_eV": -6.5, "upper_mark_eV": -0.5}, "Al 3p": {"electrons_per_atom": 2.3, "centre_eV": -3.15, "lower_mark_eV": -6.5, "upper_mark_eV": -0.5}}, "states_at_the_fermi_level_per_eV_per_atom": 0.54, "mean_states_per_eV_per_atom_in_ranges_from_the_fermi_level": {"−1.5 to 0 eV": 0.68, "−0.3 to 0 eV": 0.55, "0 to 0.3 eV": 0.49, "0 to 1.5 eV": 0.38}, "shares_at_the_fermi_level_percent": {"Hf 5d": 35, "Ru 4d": 21, "Al 3p": 18, "Ni 3d": 10, "Ga 4p": 8, "the rest": 8}, "states_at_the_fermi_level_per_eV_per_atom_of_its_element": {"Hf 5d": 0.57, "Ni 3d": 0.48, "Ru 4d": 0.5, "Ga 4s": 0.018, "Ga 4p": 0.4, "Al 3p": 0.44}}, "ground_state": {"method": "r²SCAN", "program": "our DFT code", "energy_above_hull_meV_per_atom": 60, "magnetic_order": "none"}, "notes_on_the_results": {"notes": ["Within 1.5 eV of the Fermi level the density of states, per eV and atom and averaged over about 0.1 eV, is highest (0.98) at the lower end of that range. Within 1.5 eV of the Fermi level it is lowest (0.19) at +0.70 eV."]}, "run_times": {"this_property": ["Our DFT code, r²SCAN single point with density of states (9 atoms, 396 k-points, 2,420-point k-mesh for the density of states): 59 s on 16 vCPUs (AMD EPYC)."]}}